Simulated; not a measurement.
{"formula": "YFe6Sn6", "space_group": "P6/mmm", "property": "plasma frequency and Fermi velocity", "method": {"name": "r²SCAN", "program": "The DFT code and BoltzTraP2 26.3.1", "known_error": "In our tests on 28 metals, its plasma frequencies missed the measured ones by 13% in the median and were mostly too high, most of all in the magnets Fe and FeSn, at 1.7 and 2.6 times the measured."}, "notes": ["BoltzTraP2 interpolated the bands from 95 irreducible k-points. The sums over the Fermi surface are at 300 K, without spin–orbit coupling. The plasma frequency is Drude's, unscreened. All electrons are taken to have one mean free path λ, which isn't calculated. Correlations that make electrons heavier are left out.", "These are the figures of the magnetic order that is given, and can change much with that order.", "The remaining notes are on the crystal's structure and ground state.", "r²SCAN puts the magnetic metals Cr, Fe and Co too low in energy beside many of their compounds, so one that has been made can seem unstable, most of all where that element is among its competing phases. r²SCAN puts grey tin, the reference for Sn, about 0.1 eV per atom too far below white tin, the metal (against the real difference in Mehl et al., arXiv:2010.07168). So a metal's formation energy can be about 0.1 eV too high for each Sn atom, as our fit to measured intermetallics also finds, with a wide scatter. That changes its energy above the hull only where elemental Sn is a competing phase.", "r²SCAN can give a metal moments that are too large, or that the real one lacks, and can choose the wrong order."], "structure": {"cell": {"a": 5.421, "c": 8.954}, "sites": [["Y", "1a", 0, 0, 0], ["Fe", "6i", 0.5, 0, 0.2474], ["Sn", "2c", "1/3", "2/3", 0], ["Sn", "2d", "1/3", "2/3", 0.5], ["Sn", "2e", 0, 0, 0.3367]], "relaxed_in": "r²SCAN", "starting_structure": "a guess, made by putting other elements into another crystal's structure, and relaxing or resizing it with learned potentials"}, "values": {"plasma_frequency_eV": 2.4, "rms_fermi_velocity_1e5_m_per_s": 2.98, "resistivity_times_mean_free_path_1e-16_ohm_m2": 27.3, "lowest_plasma_frequency_eV": 2.25, "highest_plasma_frequency_eV": 2.67, "resistivity_times_mean_free_path_along_best_axis_1e-16_ohm_m2": 25.9, "resistivity_times_mean_free_path_along_worst_axis_1e-16_ohm_m2": 28.1}, "ground_state": {"method": "r²SCAN", "program": "dft", "energy_above_hull_meV_per_atom": 71, "magnetic_order": "antiferromagnetic"}, "notes_on_the_results": {"notes": ["The plasma frequency is 2.25 eV in the ab plane and 2.67 along c, with a root mean square of 2.40. On their own k-mesh, these sums have 0.44 states per eV and atom at the Fermi level.", "The resistivity times λ is 28.1 × 10⁻¹⁶ Ω m² in the ab plane and 25.9 along c, with a harmonic mean of 27.3."]}, "run_times": {"this_property": ["r²SCAN single point with band energies, 3 runs (13 atoms, 486 k-points, spin-polarised): from 44 s (bands at 48 k-points) to 1.8 min (bands at 320 k-points) on 16 vCPUs (Intel Xeon), summing to 3.2 min.", "BoltzTraP2, band interpolation and Boltzmann transport, 2 runs (13 atoms, 10 bands): 4 s (48 irreducible k-points) and 5 s (95 irreducible k-points) on 4 vCPUs (AMD EPYC).", "Together these used 53 vCPU-minutes."]}}